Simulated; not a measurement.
{"property": "XPS core-level shifts at a defect", "host": "α-quartz SiO₂", "formula": "SiO2", "space_group": "P3_221", "defect": "S on a site of O next to an interstitial O", "symbol": "S_O–O_i(-2)", "charge": -2, "series": ["Core-level shifts of S in α-quartz SiO₂", "Core-level shifts of the host's atoms around a guest on a site of O next to an interstitial O in α-quartz SiO₂"], "method": "Every value is calculated by DFT, and not measured, in the plane-wave PAW program VASP 6.6.1. The cell has 144 sites, on a lattice from r²SCAN in our DFT code, with one mean-value k-point, a cutoff of 410 eV and the PAW files O, S_GW and Si_GW. The start is the lowest state of this charge in an earlier search of many sites, shapes and spins, in r²SCAN and HSE06. Its relaxation is in the meta-GGA r²SCAN, as a closed shell. That state's bonds, charges and core levels are used to choose at most three atoms, within 5.5 Å of the defect. On that structure, r²SCAN, the screened hybrid HSE06 and the GGA PBEsol give each one's binding energy as the difference of two total energies (ΔSCF), without and with a whole core hole. Its electron leaves the cell, the valence electrons relax, and the atoms and the other core electrons are held. The hole has no spin, and there is no spin–orbit coupling. Such an energy holds a constant of the PAW file, so only its shift is given, from a reference in the same supercell. Our own code aligns each cell with the perfect one by its far atoms' core levels, and takes out the potential of a charged defect's images, as Kumagai and Oba's point charges (Phys. Rev. B 89, 195205) in the crystal's calculated static permittivity. Bader charges are from critic2, with the smooth valence density summed in the whole density's basins, so they can differ from all-electron ones. The warm-ups start from neutral atoms' density, which in a charged cell draws a harmless warning from VASP's mixer (BRMIX).", "definitions": "A positive shift is to a higher binding energy. It's that between two peaks of one sample, with one Fermi level, in the limit of few defects. A defect that moves the Fermi level also moves all the peaks together, which isn't counted. A charged defect's own potential is counted, with no screening by free carriers or by a nearby defect of the other sign. The initial-state part is from the Kohn–Sham core level in the ground state, and the screening part is the rest, which is negative where the electrons screen the hole better than at the reference. The final state is the one that an SCF with a closed shell reached, and there are no satellites, widths or intensities. Few atoms lie beside a dilute defect, so a shift doesn't show that its peak could be seen. A small v is a vacancy.", "lab_check": "This method missed its lab check, whose mark was a mean miss of 25%. On 36 shifts of a host's atom with one or two known bonds changed, r²SCAN's mean miss was 0.63 eV, or 56% of the measured shifts' mean size (59% in HSE06 and 52% in PBEsol). Of the 34 that were measured at 0.3 eV or more, it gave 33 the right sign and 1 almost no shift, but it gave the smaller shift of Si–H in silicon the wrong sign. All are lines of O, C, Si, Ge or As, so no metal's line was checked, and none was measured at a lone defect in a bulk crystal. They are of the same bond at a surface, at an interface or in a film, where its strain, screening and charge differ. Our shift was too large in 13 of the 14 where our defect was charged (mostly O–H), and too small in 15 of the 22 where it was neutral. On 6 shifts between two forms of a guest, mostly in heavily doped or implanted samples, r²SCAN's mean miss was 2.55 eV (89%), with every sign right. Most of that miss is from two shifts in SiO₂ between forms of opposite charge, which it made about 2.5 times too large.", "known_error": "In our tests in r²SCAN, a cell about twice as large moved 35 shifts at 16 charged defects by a mean 0.02 eV (1.5% of their mean size) and at most 0.08, and 12 shifts at 6 neutral ones by a mean 0.04 eV (6%) and at most 0.15, at a deep defect in silicon. A cutoff of 600 eV with harder PAW files for the light elements moved 20 shifts by a mean 0.01 eV (0.7%). Like atoms' core levels in the perfect cells differ by up to 0.04 eV, and mostly by under 0.01, so a shift of under 0.1 eV means little. Searching 61 defects again, with three times the random moves, found a lower state at 7 of their 183 stable charges (4%).", "notes": ["In our tests on a few gas molecules, the frozen core of this PAW file for S made S 2p shifts about 6% larger than all-electron ΔSCF's in PySCF.", "In our tests on a few gas molecules, the frozen core of this PAW file for Si made Si 2p shifts about 10% larger than all-electron ΔSCF's in PySCF with bonds to F or Cl, and about 20% with bonds to O."], "lines": [{"line": "S 2p", "atom": "S2", "which": "the defect's own S", "neighbours_in_r²SCAN": "1 Si at 1.97 Å", "Bader_charge_in_r²SCAN_e": -1.36, "against": "the line of S_O(0) in the same crystal", "shift_eV": {"r²SCAN": -4.05, "HSE06": -4.1, "PBEsol": -3.92}, "agreement_between_methods": "The three methods agree on the sign. They span 0.18 eV, or 4% of their mean size.", "parts_in_r²SCAN_eV": {"initial_state": -3.88, "screening": -0.17}, "alignment_and_images_included_in_r²SCAN_eV": -1.3, "reference_sites_in_r²SCAN": [{"neighbours": "2 Si at 2.07 to 2.08 Å", "Bader_charge_e": -1.39}]}, {"line": "O 1s", "atom": "O3", "which": "part of the defect itself, on no site of O's own or sharing one", "neighbours_in_r²SCAN": "2 Si at 1.59 to 1.74 Å", "Bader_charge_in_r²SCAN_e": -1.62, "against": "the line of O in the perfect crystal", "shift_eV": {"r²SCAN": -3.31, "HSE06": -3.31, "PBEsol": -3.21}, "agreement_between_methods": "The three methods agree on the sign. They span 0.10 eV, or 3% of their mean size.", "parts_in_r²SCAN_eV": {"initial_state": -3.07, "screening": -0.24}, "alignment_and_images_included_in_r²SCAN_eV": -1.23, "reference_sites_in_r²SCAN": [{"neighbours": "2 Si at 1.61 to 1.62 Å", "Bader_charge_e": -1.62}]}, {"line": "Si 2p", "atom": "Si8", "which": "the Si whose bonds the defect changes most, or one of several such, which is on or near a site of its own, 2.0 Å from the nearest part of the defect", "neighbours_in_r²SCAN": "3 O at 1.65 to 1.67 Å and 1 S at 1.97 Å", "Bader_charge_in_r²SCAN_e": 3.05, "against": "the line of Si in the perfect crystal", "shift_eV": {"r²SCAN": -3.04, "HSE06": -3.03, "PBEsol": -2.95}, "agreement_between_methods": "The three methods agree on the sign. They span 0.09 eV, or 3% of their mean size.", "parts_in_r²SCAN_eV": {"initial_state": -2.5, "screening": -0.54}, "alignment_and_images_included_in_r²SCAN_eV": -1.17, "reference_sites_in_r²SCAN": [{"neighbours": "4 O at 1.61 to 1.62 Å", "Bader_charge_e": 3.23}]}], "structure_in_r²SCAN": {"shape": "One Si lies between the sites, with 4 O at 1.59 to 1.63 Å. One S lies 0.70 Å from a 2-fold site of O, with 1 Si at 1.97 Å. One O lies between the sites, with 2 Si at 1.59 to 1.74 Å. A 4-fold site of Si is empty, 1.29 Å from the Si, 1.88 Å from the S and 2.87 Å from the O.", "largest_force_eV_per_Å": 0.03, "triplet_above_the_closed_shell_at_this_structure_and_k_point_eV": 4.55, "nearest_and_most_shifted_atoms": {"columns": "atom, x, y and z (Å from the defect's middle), Bader charge (e), and initial-state shift (eV; O 1s, S 2p and Si 2p) from its own site in the perfect crystal, or for one of the defect's own atoms from its reference", "rows": ["Si1 -0.624 0.299 0.190 +3.23 -2.20", "S2 2.049 -1.027 -0.811 -1.36 -3.88", "O3 -1.895 0.846 0.965 -1.62 -3.07", "O4 0.654 1.044 0.792 -1.63 -1.96", "O5 -0.583 -1.297 0.500 -1.62 -1.94", "O6 -0.737 0.504 -1.422 -1.61 -1.78", "Si7 -3.225 1.887 1.395 +3.25 -1.63", "Si8 3.019 0.038 -2.158 +3.05 -2.50", "O9 -2.875 1.451 2.996 -1.60 -2.23", "O10 -2.699 2.904 0.176 -1.61 -2.27", "O11 -4.412 0.920 0.758 -1.61 -1.99", "Si12 -2.150 0.099 3.476 +3.21 -1.61", "O13 -2.247 -1.253 2.576 -1.62 -1.60", "Si14 -2.069 0.153 -2.249 +3.22 -1.45", "O15 -3.159 -0.475 -1.236 -1.62 -1.46", "Si16 -1.265 -2.145 1.669 +3.22 -1.55", "O17 -4.278 3.123 2.003 -1.60 -2.48"]}, "references": {"S_O(0)": "One S lies 0.62 Å from a 2-fold site of O, with 2 Si at 2.07 to 2.08 Å."}, "primitive_cell_Å": ["4.9192 0.0000 0.0000", "-2.4596 4.2602 0.0000", "0.0000 0.0000 5.4160"], "supercell_matrix": [[-2, 1, 0], [-2, -3, 0], [2, 1, 2]], "nearest_image_Å": 13}, "run_times": ["r²SCAN relaxation in VASP, with core levels and a triplet's single point, 2 runs (144 to 145 atoms): 1,317 to 1,384 s each on 16 vCPUs (AMD EPYC).", "r²SCAN relaxation of the perfect cell in VASP, with core levels and Bader charges (144 atoms): 271 s on 16 vCPUs (Intel Xeon).", "r²SCAN single point in VASP, and its Bader charges in critic2, 3 runs (144 to 145 atoms): 183 to 269 s each on 16 vCPUs (AMD EPYC).", "r²SCAN single points without a core hole and with each, in VASP, from a semilocal warm-up, 4 runs (144 to 145 atoms): 248 to 578 s each on 16 vCPUs (AMD EPYC, Intel Xeon).", "HSE06 single point without a core hole, in VASP, from a semilocal warm-up, 3 runs (144 to 145 atoms): 608 to 708 s each on 16 vCPUs (AMD EPYC).", "HSE06 single point with a core hole, in VASP, from a semilocal warm-up, 6 runs (144 to 145 atoms): 463 to 1,044 s each on 16 vCPUs (AMD EPYC, Intel Xeon).", "PBEsol single points without a core hole and with each, in VASP, from a semilocal warm-up, 4 runs (144 to 145 atoms): 152 to 416 s each on 16 vCPUs (AMD EPYC).", "PBEsol single point without a core hole, in VASP, from a semilocal warm-up (144 atoms): 74 s on 16 vCPUs (Intel Xeon)."]}